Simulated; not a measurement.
{"formula": "MgTiMoO6", "space_group": "P4_2nm", "property": "elastic stiffness", "method": {"name": "r²SCAN, from the stresses under small strains with the atoms relaxed, at 0 K", "program": "dft", "known_error": "In our tests of r²SCAN on semiconductors and insulators without moments, the bulk modulus was typically 6% from the measured one (167 crystals), and the shear modulus 4%, mostly too high (57)."}, "notes": ["The remaining notes are on the crystal's structure and ground state.", "The gap in r²SCAN is typically 20 to 30% too narrow, by our tests."], "caution": "Some of these results are doubtful; see the notes after them.", "structure": {"cell": {"a": 4.651, "c": 8.913}, "sites": [["Mg", "2a", 0, 0, 0], ["Ti", "2a", 0, 0, 0.3303], ["Mo", "2a", 0, 0, 0.6665], ["O", "4c", 0.1876, 0.1876, 0.5017], ["O", "4c", 0.2017, 0.2017, 0.8175], ["O", "4c", 0.2065, 0.2065, 0.1747]], "relaxed_in": "r²SCAN", "starting_structure": "a calculated one from the Alexandria database"}, "values": {"bulk_modulus_GPa": null, "shear_modulus_GPa": null, "young_modulus_GPa": null, "poisson_ratio": null, "elastically_stable": null, "elastic_constants_GPa": null, "density_g_per_cm3": 4.55}, "ground_state": {"method": "r²SCAN", "program": "dft", "energy_above_hull_meV_per_atom": 78, "magnetic_order": "none"}, "notes_on_the_results": {"notes": ["A strain of about 1% moves atoms by up to 0.28 Å, and that cell ends about 17 meV per atom below the relaxed crystal. So the crystal is unstable, or only a small barrier keeps it from a lower structure, and there are no reliable elastic constants. Atoms of the site Ti move furthest, one of them roughly along b, under the strain ε₂ = +1%, ε₅ = −1.5% (x along a and y in the plane of a and b).", "A linear fit to the stresses all the same gives, in GPa, C₁₁ = 201, C₁₂ = 136, C₁₃ = 117, C₃₃ = 397, C₄₄ = 54.7, C₆₆ = 184 (atoms relaxed under strains of about 1%, x along a and y in the plane of a and b). Hill's mean of those gives a bulk modulus of 166 GPa and a shear modulus of 74.2 GPa. These numbers may be far off, and don't count as results.", "That fit includes the lower structure's stress, so its numbers aren't this crystal's."]}, "run_times": {"this_property": ["r²SCAN relaxation in a fixed cell for the elastic constants, 4 runs (18 atoms, 100 k-points): from 19 s (7 steps) to 41 s (9 steps) on 16 vCPUs (AMD EPYC), summing to 2.0 min."]}}